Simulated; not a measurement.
{"formula": "Sr2SnS4", "space_group": "Ama2", "property": "Seebeck coefficient against doping and temperature", "of": {"carriers": "electrons"}, "method": {"name": "Boltzmann equation at a constant relaxation time, on HSE06's bands with spin–orbit coupling, as our own script fitted them to its levels and r²SCAN's", "program": "The DFT code and BoltzTraP2 26.3.1", "known_error": "In our only tests with gaps over 1 eV in r²SCAN, on three oxides and TiCoSb, whose gaps reach 2.2 eV, it fell short of all 14 measured coefficients, typically by a third. Our checks add no k-points between the lines that a note describes, so a value can occasionally be off by several times what they show, above all where many bands cross near an edge, as in a supercell."}, "notes": ["Each mass is that of one parabolic band with as many electrons and the same conductivity or Seebeck coefficient.", "The values without an axis are for grains of all orientations side by side.", "While one sign of carrier conducts, the coefficient depends on how the relaxation time changes with energy, and not on its length. The second set of values has scattering in proportion to the density of states, which in doped crystals missed measurements by more, nearly always falling short, and sometimes had the wrong sign.", "The highest power factor is sought among the dopings of 10¹⁷ to 10²¹ per cm³ that give the coefficient the carriers' own sign, and leave the Fermi level within 0.5 eV of the gap.", "Doping only moves the Fermi level in the static crystal's bands, which is crude at 10²¹ per cm³. Phonon drag and polarons are left out, and whether the crystal can be so doped or so heated isn't calculated.", "The remaining notes are on the crystal's structure and ground state.", "The gap in r²SCAN+rVV10 is typically 20 to 30% too narrow, by our tests."], "values": {"net_doping_per_cm3": [1e+18, 1e+19, 1e+20, 1e+21], "seebeck_coefficient_microvolt_per_K": {"300 K": [-389, -200, -64, -24], "600 K": [-490, -296, -129, -46], "900 K": [-576, -379, -198, -72]}, "seebeck_coefficient_with_scattering_by_density_of_states_microvolt_per_K": {"300 K": [-335, -149, -15, 106], "600 K": [-424, -230, -57, 81], "900 K": [-502, -305, -119, 40]}, "seebeck_coefficient_by_axis_microvolt_per_K": {"a": {"300 K": [-386, -197, -60, -7], "600 K": [-482, -288, -118, -29], "900 K": [-564, -367, -184, -56]}, "b": {"300 K": [-386, -198, -59, -48], "600 K": [-485, -291, -125, -62], "900 K": [-574, -378, -198, -82]}, "c": {"300 K": [-393, -204, -70, -18], "600 K": [-498, -304, -138, -46], "900 K": [-584, -387, -205, -73]}}, "conductivity_over_relaxation_time_1e18_per_ohm_m_s": {"300 K": [0.058, 0.56, 4.2, 10], "600 K": [0.043, 0.41, 3.1, 9.2], "900 K": [0.023, 0.23, 1.9, 7.5]}, "conductivity_over_relaxation_time_by_axis_1e18_per_ohm_m_s": {"a": {"300 K": [0.051, 0.49, 3.6, 5.6], "600 K": [0.037, 0.35, 2.6, 6.1], "900 K": [0.019, 0.19, 1.5, 5.2]}, "b": {"300 K": [0.05, 0.48, 3.5, 8.1], "600 K": [0.036, 0.35, 2.6, 7.5], "900 K": [0.019, 0.19, 1.5, 6.3]}, "c": {"300 K": [0.071, 0.7, 5.7, 17], "600 K": [0.055, 0.54, 4.3, 14], "900 K": [0.032, 0.31, 2.6, 11]}}, "fermi_level_above_the_conduction_band_bottom_eV": {"300 K": [-0.05, 0.02, 0.15, 0.34], "600 K": [-0.17, -0.05, 0.1, 0.29], "900 K": [-0.35, -0.17, 0.02, 0.25]}, "conductivity_mass_in_electron_masses": {"300 K": [0.49, 0.5, 0.67, 2.8], "600 K": [0.66, 0.68, 0.9, 3.1], "900 K": [1.2, 1.2, 1.5, 3.7]}, "seebeck_mass_in_electron_masses": {"300 K": [0.44, 0.45, 0.47, 0.8], "600 K": [0.49, 0.49, 0.53, 0.78], "900 K": [0.63, 0.64, 0.68, 0.82]}, "highest_power_factor_over_relaxation_time_1e10_W_per_m_K2_s": {"300 K": 2.4, "600 K": 5.4, "900 K": 7.5}, "doping_at_that_power_factor_per_cm3": {"300 K": 2e+19, "600 K": 6e+19, "900 K": 1e+20}, "seebeck_coefficient_at_that_power_factor_microvolt_per_K": {"300 K": -145, "600 K": -162, "900 K": -174}, "gap_of_these_bands_eV": 3.58}, "structure": {"cell": {"a": 9.981, "b": 10.312, "c": 7.269}, "sites": [["Sr", "4a", 0, 0, 0], ["Sr", "4b", 0.25, 0.1912, 0.4607], ["Sn", "4b", 0.25, 0.2773, 0.9725], ["S", "4b", 0.25, 0.0701, 0.8145], ["S", "4b", 0.25, 0.4396, 0.7378], ["S", "8c", 0.0546, 0.2742, 0.1646]], "relaxed_in": "r²SCAN+rVV10", "starting_structure": "a measured one from the Crystallography Open Database"}, "ground_state": {"method": "r²SCAN+rVV10", "program": "dft", "energy_above_hull_meV_per_atom": 20, "magnetic_order": "none"}, "notes_on_the_results": {"notes": ["The bands are r²SCAN's, corrected by a fit to HSE06's own levels at 37 k-points. Near the edges the fit misses a point that is left out of it by about 4 meV, on average.", "The bands have a gap of 3.58 eV, against a gap of 3.05 eV in r²SCAN with spin–orbit coupling.", "Within 0.3 eV of their bottom, the conduction bands have minima at Γ (one valley).", "The sums count the calculated bands' states within 1.2 eV of the band edges, with BoltzTraP2's limit on the Fermi function's argument (fd._FD_XMAX) set to 60. For the second set, our script finds the mean squared velocity at each energy in bins of 0.005 meV, on up to eight randomly shifted k-meshes.", "BoltzTraP2 interpolated the bands from 296 k-points that symmetry leaves distinct, and misses further points near the edges by about 1 meV. The crystal's lattice planes lie up to 10.0 Å apart, so each k-point near a band edge was put on a line of 12 across the zone, at right angles to those planes. As a check, the sums were repeated with lines of half as many, and with a Fourier series that is smoother from one line to the next, each time with other random shifts. That changes the given tables of Seebeck coefficients and conductivities by 2% or less, with a coefficient's size taken as at least 86 μV/K and at most 500."]}, "run_times": {"this_property": ["r²SCAN single point, 2 runs (14 atoms): 14 s (32 k-points) and 26 s (108 k-points) on 4 vCPUs (AMD EPYC).", "r²SCAN single point with band energies (14 atoms, 32 k-points, bands at 55 k-points): 16 s on 16 vCPUs (AMD EPYC).", "r²SCAN single point with band energies (14 atoms, 32 k-points, bands at 15 k-points): 21 s on 4 vCPUs (AMD EPYC).", "r²SCAN+SOC single point with band energies, 8 runs (14 atoms, 32 k-points): from 22 s (bands at 4 k-points) to 2.1 min (bands at 101 k-points) on 16 vCPUs, summing to 8.5 min.", "Gaussian-process model of a hybrid's correction to the bands, 3 runs: 2 to 3 s each on 4 vCPUs (AMD EPYC), summing to 8 s.", "HSE06+SOC single point with band energies, 2 runs (14 atoms, 16 k-points, light settings): 7.2 min (bands at 12 k-points) and 11 min (bands at 18 k-points) on 16 vCPUs (AMD EPYC).", "BoltzTraP2, band interpolation and Boltzmann transport, 3 runs (14 atoms, 28 bands): from 17 s (190 irreducible k-points) to 20 s (296 irreducible k-points) on 4 vCPUs (AMD EPYC), summing to 54 s.", "BoltzTraP2, band interpolation and search for valleys (14 atoms, 28 bands, 100 irreducible k-points): 2 s on 4 vCPUs (AMD EPYC).", "Together these used 7.4 vCPU-hours."]}}